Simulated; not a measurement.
{"formula": "RhPd2Bi", "space_group": "P4/mmm", "property": "plasma frequency and Fermi velocity", "method": {"name": "r²SCAN", "program": "The DFT code and BoltzTraP2 26.3.1", "known_error": "In our tests on 28 metals, its plasma frequencies missed the measured ones by 13% in the median and were mostly too high, most of all in the magnets Fe and FeSn, at 1.7 and 2.6 times the measured."}, "notes": ["BoltzTraP2 interpolated the bands from 693 irreducible k-points. The sums over the Fermi surface are at 300 K, without spin–orbit coupling. The plasma frequency is Drude's, unscreened. All electrons are taken to have one mean free path λ, which isn't calculated. Correlations that make electrons heavier are left out."], "values": {"plasma_frequency_eV": 2.62, "rms_fermi_velocity_1e5_m_per_s": 3.67, "resistivity_times_mean_free_path_1e-16_ohm_m2": 27.4, "lowest_plasma_frequency_eV": 2.53, "highest_plasma_frequency_eV": 2.66, "resistivity_times_mean_free_path_along_best_axis_1e-16_ohm_m2": 26.5, "resistivity_times_mean_free_path_along_worst_axis_1e-16_ohm_m2": 27.9}, "structure": {"cell": {"a": 4.002, "c": 4.183}, "sites": [["Rh", "1a", 0, 0, 0], ["Pd", "2e", 0, 0.5, 0.5], ["Bi", "1c", 0.5, 0.5, 0]], "relaxed_in": "r²SCAN", "starting_structure": "a calculated one from the Alexandria database"}, "ground_state": {"method": "r²SCAN", "program": "dft", "energy_above_hull_meV_per_atom": 68, "magnetic_order": "none"}, "notes_on_the_results": {"notes": ["The plasma frequency is 2.66 eV in the ab plane and 2.53 along c, with a root mean square of 2.62. On their own k-mesh, these sums have 0.33 states per eV and atom at the Fermi level.", "The resistivity times λ is 27.9 × 10⁻¹⁶ Ω m² in the ab plane and 26.5 along c, with a harmonic mean of 27.4."]}, "run_times": {"this_property": ["r²SCAN single point with band energies, 5 runs (4 atoms, 640 k-points): from 8 s (bands at 115 k-points) to 14 s (bands at 693 k-points) on 4 vCPUs, summing to 57 s.", "BoltzTraP2, band interpolation and Boltzmann transport, 3 runs (4 atoms, 5 bands): from 5 s (115 irreducible k-points) to 9 s (693 irreducible k-points) on 4 vCPUs (AMD EPYC), summing to 20 s.", "Together these used 5.1 vCPU-minutes."]}}